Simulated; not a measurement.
{"formula": "YMgInS4", "space_group": "Imma", "property": "Seebeck coefficient against doping and temperature", "of": {"carriers": "electrons"}, "method": {"name": "Boltzmann equation at a constant relaxation time, on HSE06's bands with spin–orbit coupling, as our own script fitted them to its levels and r²SCAN's", "program": "The DFT code and BoltzTraP2 26.3.1", "known_error": "In our only tests with gaps over 1 eV in r²SCAN, on three oxides and TiCoSb, whose gaps reach 2.2 eV, it fell short of all 14 measured coefficients, typically by a third."}, "notes": ["BoltzTraP2 interpolated the bands from 131 k-points that symmetry leaves distinct, and misses further points near the edges by about 3 meV.", "Each mass is that of one parabolic band with as many electrons and the same conductivity or Seebeck coefficient.", "The values without an axis are for grains of all orientations side by side.", "While one sign of carrier conducts, the coefficient depends on how the relaxation time changes with energy, and not on its length. The second set of values has scattering in proportion to the density of states, which in doped crystals missed measurements by more, nearly always falling short, and sometimes had the wrong sign.", "The highest power factor is sought among the dopings of 10¹⁷ to 10²¹ per cm³ that give the coefficient the carriers' own sign, and leave the Fermi level within 0.5 eV of the gap.", "Doping only moves the Fermi level in the static crystal's bands, which is crude at 10²¹ per cm³. Phonon drag and polarons are left out, and whether the crystal can be so doped or so heated isn't calculated.", "The remaining notes are on the crystal's structure and ground state.", "The gap in r²SCAN is typically 20 to 30% too narrow, by our tests."], "caution": "Some of these results are doubtful; see the notes after them.", "values": {"net_doping_per_cm3": [1e+18, 1e+19, 1e+20, 1e+21], "seebeck_coefficient_microvolt_per_K": {"300 K": [-298, -125, -34, null], "600 K": [-390, -202, -67, null], "900 K": [-446, -253, -98, null]}, "seebeck_coefficient_with_scattering_by_density_of_states_microvolt_per_K": {"300 K": [-247, -86, -14, null], "600 K": [-335, -151, -31, null], "900 K": [-388, -197, -50, null]}, "seebeck_coefficient_by_axis_microvolt_per_K": {"a": {"300 K": [-299, -125, -34, null], "600 K": [-390, -202, -67, null], "900 K": [-446, -254, -98, null]}, "b": {"300 K": [-299, -125, -34, null], "600 K": [-390, -202, -67, null], "900 K": [-446, -254, -98, null]}, "c": {"300 K": [-298, -125, -33, null], "600 K": [-389, -201, -66, null], "900 K": [-445, -252, -96, null]}}, "conductivity_over_relaxation_time_1e18_per_ohm_m_s": {"300 K": [0.12, 1.2, 9.6, null], "600 K": [0.12, 1.1, 9.5, null], "900 K": [0.11, 1.1, 9.2, null]}, "conductivity_over_relaxation_time_by_axis_1e18_per_ohm_m_s": {"a": {"300 K": [0.13, 1.3, 10, null], "600 K": [0.13, 1.2, 10, null], "900 K": [0.12, 1.2, 10, null]}, "b": {"300 K": [0.12, 1.1, 9.1, null], "600 K": [0.11, 1.1, 8.9, null], "900 K": [0.1, 1.0, 8.7, null]}, "c": {"300 K": [0.12, 1.2, 9.3, null], "600 K": [0.11, 1.1, 9.1, null], "900 K": [0.11, 1.0, 8.8, null]}}, "undoped_seebeck_coefficient_microvolt_per_K": {"900 K": -652}, "undoped_seebeck_coefficient_with_scattering_by_density_of_states_microvolt_per_K": {"900 K": -943}, "undoped_seebeck_coefficient_by_axis_microvolt_per_K": {"a": {"900 K": -676}, "b": {"900 K": -643}, "c": {"900 K": -635}}, "undoped_conductivity_over_relaxation_time_1e18_per_ohm_m_s": {"900 K": 0.00017}, "undoped_conductivity_over_relaxation_time_by_axis_1e18_per_ohm_m_s": {"a": {"900 K": 0.00018}, "b": {"900 K": 0.00016}, "c": {"900 K": 0.00017}}, "undoped_carriers_of_each_sign_per_cm3": {"900 K": 1300000000000000.0}, "fermi_level_above_the_conduction_band_bottom_eV": {"300 K": [-0.02, 0.07, 0.31, null], "600 K": [-0.1, 0.04, 0.3, null], "900 K": [-0.21, -0.01, 0.29, null]}, "conductivity_mass_in_electron_masses": {"300 K": [0.23, 0.24, 0.29, null], "600 K": [0.24, 0.25, 0.3, null], "900 K": [0.26, 0.26, 0.31, null]}, "seebeck_mass_in_electron_masses": {"300 K": [0.22, 0.22, 0.24, null], "600 K": [0.22, 0.23, 0.25, null], "900 K": [0.23, 0.23, 0.25, null]}, "highest_power_factor_over_relaxation_time_1e10_W_per_m_K2_s": {"300 K": 1.9, "600 K": 5.1, "900 K": 9.2}, "doping_at_that_power_factor_per_cm3": {"300 K": 9e+18, "600 K": 3e+19, "900 K": 5e+19}, "seebeck_coefficient_at_that_power_factor_microvolt_per_K": {"300 K": -132, "600 K": -137, "900 K": -136}, "gap_of_these_bands_eV": 1.69}, "structure": {"cell": {"a": 7.718, "b": 7.772, "c": 10.917}, "sites": [["Y", "4a", 0, 0, 0], ["Mg", "4c", 0.25, 0.25, 0.25], ["In", "4e", 0, 0.25, 0.6317], ["S", "8h", 0, 0.0213, 0.2485], ["S", "8i", 0.2446, 0.25, 0.0089]], "relaxed_in": "r²SCAN", "starting_structure": "a calculated one from the Alexandria database"}, "ground_state": {"method": "r²SCAN", "program": "dft", "energy_above_hull_meV_per_atom": 28, "magnetic_order": "none"}, "notes_on_the_results": {"notes": ["The bands are r²SCAN's, corrected by a fit to HSE06's own levels at 36 k-points. Near the edges the fit misses a point that is left out of it by about 3 meV, on average.", "The bands have a gap of 1.69 eV, against a gap of 1.17 eV in r²SCAN with spin–orbit coupling.", "Within 0.3 eV of their bottom, the conduction bands have minima at Γ (one valley).", "The undoped values hang on the gap, and the coefficient above all on the assumption that electrons and holes have the same relaxation time. At 900 K they hold only for a perfect crystal, since a real one's defects can outnumber so few carriers. At 900 K the coefficient can be tens of μV/K off, since the sums count no state over 18 kT from the Fermi level. At 300 and 600 K the gap is too wide for the sums to give them.", "A null Seebeck coefficient at one doping is where the Fermi level would lie over 0.5 eV beyond the gap, which wasn't calculated."]}, "run_times": {"this_property": ["r²SCAN+SOC single point with band energies, 5 runs (14 atoms, 3×3×3 k-mesh): from 10 s (bands at 31 k-points) to 20 s (bands at 91 k-points) on 16 vCPUs, summing to 65 s.", "Gaussian-process model of a hybrid's correction to the bands, 3 runs: 1 s each on 4 vCPUs (Intel Xeon), summing to 3 s.", "HSE06+SOC single point with band energies, 2 runs (14 atoms, 16 k-points, light settings): 57 s (bands at 12 k-points) and 4.6 min (bands at 18 k-points) on 16 vCPUs.", "BoltzTraP2, band interpolation and Boltzmann transport (14 atoms, 12 bands, 131 irreducible k-points): 4 s on 4 vCPUs (Intel Xeon).", "BoltzTraP2, band interpolation and search for valleys (14 atoms, 12 bands, 131 irreducible k-points): 2 s on 4 vCPUs (Intel Xeon).", "Together these used 1.8 vCPU-hours."]}}